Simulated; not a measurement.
{"title": "Co dissolved in TiSi", "series": ["Co in silicides, between the sites", "Co in silicides, on a metal's site", "Co in silicides, on a non-metal's site", "Guests in TiSi, between the sites", "Guests in TiSi, on the Si site", "Guests in TiSi, on the Ti site"], "method": "Plane-wave PAW DFT in our DFT code, in a neutral periodic cell of the ideal crystal, of fixed size, at 0 K, with no zero-point energy or spin–orbit coupling. The learned potential PET-MAD-S 1.6 proposed starting structures, and gives none of the values. r²SCAN relaxed them with quicker settings: a 2×2×2 k-mesh, a smearing of 0.2 eV, coarser grids, larger cores for a host's late metals, and plane waves that fade out around 390 eV. r²SCAN's energies are single points at those structures, on a 6×6×5 mesh (interpolated from a coarser one) with that cutoff at 510 eV and a search for lower electronic and magnetic states, and are extrapolated from a smearing of 0.1 eV to none. PBEsol, RPBE and optB86b-vdW gave single points on the coarse mesh, with spin only where r²SCAN has moments and with those structures stretched to each one's own lattice, and take r²SCAN's correction for the mesh.", "definitions": "A solution energy is that of putting one guest atom in the crystal, and is positive where that costs energy. The guest comes from hexagonal close-packed Co, whose atoms' moments, in μB, are 1.8 in r²SCAN, 1.6 in PBEsol, 1.6 in RPBE and 1.6 in optB86b-vdW. A removed host atom goes to a reservoir at either of two limits. Each is where the host meets that pure element (hexagonal close-packed Ti; diamond-cubic Si) or, if that comes first, where the other element's vacancies cost nothing. Each method has its own limits, which are named as in r²SCAN. These are outer bounds, which ignore antisites, the host's other compounds and any that the guest would form. A relaxation volume is by how much the defect would swell the crystal at a fixed shape (which the bulk modulus also assumes), from the cell's pressure. The strain energy is roughly what that swelling would take off the solution energy, and hasn't been taken off. A route's highest saddle includes the making of any vacancy, and so is its activation energy in equilibrium, along its easiest direction. Routes and sites that aren't listed aren't compared, and may be lower.", "known_errors": "These solution energies haven't been checked against measurements. Interstitials' barriers in compounds haven't been checked against measurements. In compounds, activation energies were on average 51% off the measured ones, and 9 of 10 were too high. That misses our mark for the values. In tests, a final mesh 1.6 times as dense moved 9 solution energies by 0.03 eV on average (0.9% of their size, and 0.06 eV at most). Cells of twice the size moved 15 solution energies by 0.05 eV on average (1.4% of their size, and 0.19 eV at most). VASP in our DFT code's place moved 9 solution energies by 0.01 eV on average (0.3% of their size, and 0.03 eV at most).", "host": {"name": "TiSi", "structure": "FeB type", "space_group": "Pnma (62)", "r²SCAN lattice constants, Å": [6.507, 3.631, 4.99], "r²SCAN bulk modulus, GPa": 155, "supercell": "96 sites, at least 11.91 Å from their images", "formation energy, eV per atom": {"r²SCAN": -0.8, "PBEsol": -0.85, "RPBE": -0.74, "optB86b-vdW": -0.77}, "r²SCAN mean Bader charges, e": {"Ti": 1.26, "Si": -1.26}, "r²SCAN chemical potentials, in eV from the pure elements'": {"Ti-rich": {"Ti": 0.0, "Si": -1.61}, "Si-rich": {"Ti": -1.61, "Si": 0.0}}}, "sites": {"on the Ti site": {"solution energy, eV": {"against pure Ti": {"r²SCAN": 2.66, "PBEsol": 2.31, "RPBE": 2.23, "optB86b-vdW": 2.3}, "Ti-rich": {"r²SCAN": 2.66, "PBEsol": 2.31, "RPBE": 2.23, "optB86b-vdW": 2.3}, "Si-rich": {"r²SCAN": 1.05, "PBEsol": 0.6, "RPBE": 0.75, "optB86b-vdW": 0.76}}, "agreement": "r²SCAN, PBEsol, RPBE and optB86b-vdW put its value against pure Ti from 2.23 to 2.66 eV, a spread of 16% of r²SCAN's value.", "in r²SCAN": {"guest's nearest atoms' distances, Å": {"Si": [2.44, 2.44, 2.51, 2.53, 2.53, 2.66, 2.71]}, "guest's Bader charge, e": 0.02, "guest's Bader volume, Å³": 12.9, "guest's moment, μB": 1.28, "relaxation volume, Å³": -4.3, "guest's moment in the other methods, μB": {"PBEsol": 0.0, "RPBE": 0.16, "optB86b-vdW": 0.0}, "those distances in the perfect crystal, Å": {"Si": [2.56, 2.57, 2.57, 2.57, 2.57, 2.72, 2.76], "Ti": [3.19, 3.19, 3.23, 3.23, 3.23, 3.23]}, "guest's distance from the site, Å": 0.09, "largest move of a host atom, Å": 0.1, "strain energy of the fixed cell, eV": 0.01, "atoms around the guest (x y z from it, Å)": "Si 1.66 -1.79 0.06; Si 1.66 1.79 0.06; Si -0.90 0.00 -2.34; Si -1.43 -1.78 1.08; Si -1.43 1.78 1.08; Si 2.28 0.00 -1.38; Si -0.91 0.00 2.56; Ti 0.89 -1.82 2.49; Ti 0.89 1.82 2.50; Ti 0.88 -1.84 -2.51; Ti 0.88 1.84 -2.51; Ti -2.38 -1.81 -1.29; Ti -2.38 1.81 -1.29; Ti 3.15 0.00 1.21"}}, "on the Si site": {"solution energy, eV": {"against pure Si": {"r²SCAN": 1.32, "PBEsol": 1.26, "RPBE": 1.03, "optB86b-vdW": 1.09}, "Ti-rich": {"r²SCAN": -0.29, "PBEsol": -0.45, "RPBE": -0.45, "optB86b-vdW": -0.46}, "Si-rich": {"r²SCAN": 1.32, "PBEsol": 1.26, "RPBE": 1.03, "optB86b-vdW": 1.09}}, "agreement": "r²SCAN, PBEsol, RPBE and optB86b-vdW put its value against pure Si from 1.03 to 1.32 eV, a spread of 22% of r²SCAN's value.", "in r²SCAN": {"guest's nearest atoms' distances, Å": {"Si": [2.31, 2.31], "Ti": [2.5, 2.5, 2.51, 2.59, 2.59, 2.7, 2.76]}, "guest's Bader charge, e": -1.32, "guest's Bader volume, Å³": 17.0, "guest's moment, μB": 1.1, "relaxation volume, Å³": 0.0, "guest's moment in the other methods, μB": {"PBEsol": 0.0, "RPBE": 0.0, "optB86b-vdW": 0.0}, "those distances in the perfect crystal, Å": {"Si": [2.39, 2.39], "Ti": [2.56, 2.57, 2.57, 2.57, 2.57, 2.72, 2.76]}, "guest's distance from the site, Å": 0.09, "largest move of a host atom, Å": 0.08, "strain energy of the fixed cell, eV": 0.0, "atoms around the guest (x y z from it, Å)": "Si -0.46 1.78 1.41; Si -0.46 -1.78 1.41; Ti -1.32 1.81 -1.12; Ti -1.32 -1.81 -1.12; Ti 0.91 0.00 -2.34; Ti 1.88 1.78 0.09; Ti 1.88 -1.78 0.09; Ti -2.32 0.00 1.38; Ti 0.95 0.00 2.59; Si -3.13 0.00 -1.05; Si 3.34 0.00 -1.04"}}, "added, as an interstitial": {"solution energy, eV": {"r²SCAN": 1.73, "PBEsol": 1.41, "RPBE": 1.48, "optB86b-vdW": 1.44}, "agreement": "r²SCAN, PBEsol, RPBE and optB86b-vdW put it from 1.41 to 1.73 eV, a spread of 18% of r²SCAN's value.", "in r²SCAN": {"form": "The guest lies off the sites, 1.99 Å from the nearest.", "guest's nearest atoms' distances, Å": {"Ti": [2.24, 2.27, 2.28, 2.28], "Si": [2.3, 2.36, 2.37, 2.37]}, "guest's Bader charge, e": -1.05, "guest's Bader volume, Å³": 12.7, "guest's moment, μB": 0.0, "relaxation volume, Å³": 13.3, "atoms around the guest (x y z from it, Å)": "Ti -2.19 0.00 0.44; Ti 1.47 0.00 1.73; Ti 0.41 -2.01 -0.99; Ti 0.41 2.01 -0.99; Si -1.10 0.00 -2.02; Si 2.15 0.00 -0.98; Si -0.50 1.79 1.47; Si -0.50 -1.79 1.47; Si -1.10 0.00 2.98; Si 2.77 -1.85 0.44; Si 2.77 1.85 0.44", "strain energy of the fixed cell, eV": 0.06}}}, "compared": {"Ti-rich": {"lowest of these sites": {"r²SCAN": "Si site", "PBEsol": "Si site", "RPBE": "Si site", "optB86b-vdW": "Si site"}, "each route's highest saddle over the guest on its lowest site, eV": {"as an interstitial": {"r²SCAN": 3.88, "PBEsol": 3.68, "RPBE": 3.69, "optB86b-vdW": 3.63}, "by Ti vacancies": {"r²SCAN": 9.2, "PBEsol": 9.01, "RPBE": 8.4, "optB86b-vdW": 8.75}, "by Si vacancies": {"r²SCAN": 3.84, "PBEsol": 3.77, "RPBE": 3.45, "optB86b-vdW": 3.63}}, "lowest of these routes": {"r²SCAN": "by Si vacancies", "PBEsol": "as an interstitial", "RPBE": "by Si vacancies", "optB86b-vdW": "by Si vacancies"}}, "Si-rich": {"lowest of these sites": {"r²SCAN": "Ti site", "PBEsol": "Ti site", "RPBE": "Ti site", "optB86b-vdW": "Ti site"}, "each route's highest saddle over the guest on its lowest site, eV": {"as an interstitial": {"r²SCAN": 2.54, "PBEsol": 2.63, "RPBE": 2.5, "optB86b-vdW": 2.42}, "by Ti vacancies": {"r²SCAN": 4.65, "PBEsol": 4.55, "RPBE": 4.24, "optB86b-vdW": 4.44}, "by Si vacancies": {"r²SCAN": 5.72, "PBEsol": 6.14, "RPBE": 5.21, "optB86b-vdW": 5.51}}, "lowest of these routes": {"r²SCAN": "as an interstitial", "PBEsol": "as an interstitial", "RPBE": "as an interstitial", "optB86b-vdW": "as an interstitial"}}}, "run_times": ["r²SCAN relaxation of the perfect supercell, in our DFT code (96 atoms): 67 s on 16 vCPUs (AMD EPYC).", "r²SCAN single points at the full cutoff, on the fine mesh with a search for lower electronic states, and on the coarse mesh, in our DFT code, 6 runs (96 to 97 atoms): 26 to 40 s each on one H100.", "single points in PBEsol, RPBE, optB86b-vdW, in our DFT code, 4 runs (96 to 97 atoms): 10 to 30 s each on one H100.", "relaxations of a reference crystal or molecule in each functional, in our DFT code, 8 runs (2 to 8 atoms): 6 to 78 s each on 8 vCPUs (AMD EPYC).", "a search for single sites' forms with the learned potential PET-MAD-S 1.6, which only proposes structures, 2 runs (96 atoms): 99 to 121 s each on 4 vCPUs (AMD EPYC).", "r²SCAN relaxations of one site, in our DFT code, 2 runs (96 atoms): 251 to 255 s each on 8 vCPUs (AMD EPYC).", "a search for forms and paths with the learned potential PET-MAD-S 1.6, which only proposes structures (97 atoms): 1,227 s on 8 vCPUs (AMD EPYC).", "a stretch of the search for the lowest path, which is many r²SCAN relaxations and elastic bands, in our DFT code (97 atoms): 113 s on one H100."]}